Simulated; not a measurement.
{"formula": "V5Mn4Ru", "space_group": "P4/mmm", "property": "Mössbauer parameters", "of": {"nucleus": "99Ru"}, "method": {"name": "r²SCAN", "program": "dft", "known_error": "In our tests its isomer shifts missed 11 measured ones by 0.06 mm/s on average, of a range of 1.9."}, "notes": ["The parameters are for atoms at rest. Velocities are for the γ ray of 89.4 keV. The coupling is eQVzz, for the excited level's tabulated quadrupole moment Q of +231 mb (Stone, IAEA, INDC(NDS)-0833, 2021).", "The hyperfine field rests on the calculated magnetic order, leaves out its orbital and dipolar parts, which can be as large, and isn't given as a value. In our tests on two oxides, with parallel spins, it was 0.9 and 2.9 times the measured one.", "The isomer shift is against Ru metal, from the density at the nucleus by a straight line that is fitted to the measured shifts of 11 sites. Four of those are complex ions, which we calculated in salts of our own choice. We haven't compared this nucleus's calculated couplings with measured ones.", "The gradients are those of the magnetic state, whose order, uneven filling of the orbitals or slight distortion can give a site a gradient or an asymmetry that the structure's symmetry forbids.", "The remaining notes are on the crystal's structure and ground state.", "r²SCAN can give a metal moments that are too large, or that the real one lacks, and can choose the wrong order.", "r²SCAN's large moments on V made several metals' volumes over 5% too large in our tests."], "values": {"sites": {"Ru": {"isomer_shift_mm_per_s": 0.1, "quadrupole_coupling_mm_per_s": 0.2, "Vzz_1e21_V_per_m2": 2.54, "asymmetry": 0, "Vzz_axis": "along c", "contact_hyperfine_field_T": null}}}, "structure": {"cell": {"a": 2.983, "c": 14.943}, "sites": [["V", "1a", 0, 0, 0], ["V", "2g", 0, 0, 0.1994], ["V", "2g", 0, 0, 0.3979], ["Mn", "2h", 0.5, 0.5, 0.0994], ["Mn", "2h", 0.5, 0.5, 0.2978], ["Ru", "1d", 0.5, 0.5, 0.5]], "relaxed_in": "r²SCAN", "starting_structure": "a calculated one from the Open Quantum Materials Database"}, "ground_state": {"method": "r²SCAN", "program": "dft", "energy_above_hull_meV_per_atom": 9, "magnetic_order": "ferrimagnetic"}, "notes_on_the_results": {"notes": ["At Ru the calculation gives a contact hyperfine field of +2.7 T, counted as positive along the crystal's net spin moment.", "By Löwdin's projections, Ru's d orbitals hold 7.38 electrons, and dxy + dx²−y² − (dxz + dyz)/2 − dz² is +0.01, with z along the axis of Vzz. These counts move charge from anions to cations, so they compare only between sites with like neighbours, and to about 0.03 electron. A positive imbalance makes Vzz more positive, but uneven p orbitals, which aren't counted, often outweigh it."]}, "run_times": {"this_property": ["r²SCAN single point with electric field gradients, 2 runs (10 atoms, spin-polarised): 64 s (1,350 k-points) and 90 s (2,888 k-points) on 16 vCPUs (AMD EPYC).", "r²SCAN single point (10 atoms, 676 k-points, spin-polarised): 1.9 min on 4 vCPUs (AMD EPYC).", "Together these used 49 vCPU-minutes."]}}